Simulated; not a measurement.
{"formula": "Zr6Os7Al16", "space_group": "Fm-3m", "property": "Mössbauer parameters", "of": {"nucleus": "189Os"}, "method": {"name": "r²SCAN", "program": "dft", "known_error": "These runs use's own PAW data, which differ from the ground state's."}, "notes": ["The parameters are for atoms at rest. Velocities are for the γ ray of 36.2 keV. The coupling is eQVzz, for the ground level's tabulated quadrupole moment Q of +860 mb (Stone, IAEA, INDC(NDS)-0833, 2021). A site's number counts its element's sites in the structure's order.", "The isomer shift is against a source of ¹⁸⁹Ir, from the density at the nucleus by a straight line that is fitted to the measured shifts of 5 sites. So few sites, none of them in an alloy, make the known error itself unsure, and three of them are complex ions, which we calculated in salts of our own choice. We haven't compared this nucleus's calculated couplings with measured ones.", "Spin–orbit coupling is left out, which can move the gradients at and beside Os. In our tests it moved some heavy elements' by next to nothing, and Bi's in Bi₂Se₃ by over half."], "values": {"sites": {"Os1": {"isomer_shift_mm_per_s": -0.38, "quadrupole_coupling_mm_per_s": 0}, "Os2": {"isomer_shift_mm_per_s": -0.56, "quadrupole_coupling_mm_per_s": 3.67, "Vzz_1e21_V_per_m2": 5.15, "asymmetry": 0.63, "Vzz_axis": "along ⟨110⟩"}}, "mean_isomer_shift_mm_per_s": -0.53}, "structure": {"cell": {"a": 12.321}, "sites": [["Zr", "24e", 0.291, 0, 0], ["Os", "4a", 0, 0, 0], ["Os", "24d", 0, 0.25, 0.25], ["Al", "32f", 0.1199, 0.1199, 0.1199], ["Al", "32f", 0.3356, 0.3356, 0.3356]], "relaxed_in": "r²SCAN", "starting_structure": "a calculated one from the Open Quantum Materials Database"}, "ground_state": {"method": "r²SCAN", "program": "dft", "energy_above_hull_meV_per_atom": 17, "magnetic_order": "none"}, "notes_on_the_results": {"notes": ["At Os2, a coarser mesh of k-points changes the quadrupole coupling by 0.31 mm/s.", "By Löwdin's projections in the DFT code, Os1's d orbitals hold 7.51 electrons; Os2's d orbitals hold 7.30 electrons, and dxy + dx²−y² − (dxz + dyz)/2 − dz² is +0.07, with z along the axis of Vzz. These counts move charge from anions to cations, so they compare only between sites with like neighbours, and to about 0.03 electron. A positive imbalance makes Vzz more positive, but uneven p orbitals, which aren't counted, often outweigh it."]}, "run_times": {"this_property": ["r²SCAN single point with electric field gradients (29 atoms, 6×6×6 k-mesh): 47 s on 4 vCPUs (Intel Xeon).", "r²SCAN single point with electric field gradients on a coarser k-mesh as a check (29 atoms, 5×5×5 k-mesh): 47 s on 4 vCPUs (Intel Xeon).", "r²SCAN single point (29 atoms, 6×6×6 k-mesh): 10 s on 16 vCPUs (AMD EPYC).", "Together these used 8.9 vCPU-minutes."]}}